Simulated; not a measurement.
{"formula": "Cu5O2(AsO4)2", "space_group": "P-1", "property": "relaxed structure and formation energy", "method": {"name": "r²SCAN", "program": "dft", "known_error": "On oxides and halides in our tests, it missed measured formation enthalpies by 0.07 eV per atom and volumes by 1% on average. Its competing phases and elements may have used any of our builds. Put on one zero, their energies agreed within 0.13 meV per atom in nine of ten, but about one magnetic run in fifty ended in another state."}, "notes": ["A learned potential took the relaxation's first steps, and DFT finished it. No distortion of lower symmetry was looked for, except any that an order of spins or orbitals brings, so the crystal may be unstable against one.", "The hull is built from a list of measured and predicted phases of these elements, in the same method. Most of those were relaxed by a learned potential and then loosely by DFT, which in a few left the potential's cell as it was.", "In our tests the cohesive energies of 22 transition metals missed by 0.4 eV per atom on average, and a compound carries its elements' errors in proportion.", "A label such as Cu1 counts that element's sites, in the structure's order.", "The formation energy is relative to fcc Cu, black As (not its usual form) and O₂ molecules.", "Our list of phases has no other structure of this formula, so none was compared.", "Its gap is called direct or indirect in the zone of the magnetic cell, which is twice as large as the crystal's primitive cell and folds its bands.", "r²SCAN can choose the wrong magnetic order, or give one to a crystal that really has none."], "caution": "Some of these results are doubtful; see the notes after them.", "values": {"formation_energy_eV_per_atom": -0.99, "energy_above_hull_meV_per_atom": 15, "cohesive_energy_eV_per_atom": 4.14, "band_gap_eV": 0.76, "gap_is_direct": false, "least_direct_gap_eV": 0.94, "density_g_per_cm3": 5.32, "volume_Å3_per_atom": 11.52, "magnetic_order": "antiferromagnetic", "kind_of_order_is_decided_in_this_method": true, "net_moment_μB_per_formula_unit": 0.0, "dimensions_of_bonding": 3, "is_polar": false, "nearest_neighbours_Å": {"As–O": 1.68, "Cu–O": 1.88}, "neighbours": {"Cu1": "6 O (2 at 1.89, 2 at 2.00 and 2 at 2.68 Å) [CuO₄ square, angles 80 to 100°]", "Cu2": "5 O (4 at 1.89 to 2.03 and 1 at 2.49 Å) [1 more O at 2.97 Å]", "Cu3": "5 O at 1.88 to 2.17 Å [distorted CuO₅ square pyramid]", "As": "4 O (1 at 1.68, 2 at 1.70 and 1 at 1.71 Å) [AsO₄ tetrahedron, angles 107 to 114°]", "O1": "4 Cu (1 at 1.88, 2 at 1.89 and 1 at 2.08 Å)", "O2 and O4": "1 As at 1.70 Å and 2 Cu at 2.00 to 2.03 Å", "O3": "1 As at 1.68 Å and 2 Cu at 1.91 and 2.68 Å", "O5": "1 As at 1.71 Å and 3 Cu (1 at 1.94, 1 at 2.17 and 1 at 2.49 Å)"}, "shortest_distances_of_other_pairs_Å": {"Cu–Cu": 2.82}, "lowest_mixture_of_other_formulas": [{"formula": "Cu3(AsO4)2", "space_group": "P-1", "share_of_atoms": 0.765, "formation_energy_eV_per_atom": -1.077, "structure_is_from": "the Materials Project"}, {"formula": "CuO", "space_group": "C2/c", "share_of_atoms": 0.235, "formation_energy_eV_per_atom": -0.771, "structure_is_from": "the Materials Project"}], "energy_above_that_mixture_meV_per_atom": 15}, "structure": {"cell": {"a": 5.133, "b": 6.236, "c": 6.3, "alpha": 100.51, "beta": 96.12, "gamma": 95.13}, "sites": [["Cu", "1a", 0, 0, 0], ["Cu", "2i", 0.1396, 0.6632, 0.2206], ["Cu", "2i", 0.2586, 0.1238, 0.5563], ["As", "2i", 0.4088, 0.6636, 0.7716], ["O", "2i", 0.0174, 0.9424, 0.2849], ["O", "2i", 0.1962, 0.436, 0.6655], ["O", "2i", 0.2838, 0.3902, 0.1508], ["O", "2i", 0.2924, 0.8079, 0.9912], ["O", "2i", 0.4215, 0.8164, 0.5723]], "relaxed_in": "r²SCAN", "before_relaxation": {"source": "a calculated one from the Materials Project", "space_group": "P-1", "cell": {"a": 5.134, "b": 6.254, "c": 6.284, "alpha": 100.6, "beta": 96.44, "gamma": 95.15}, "sites": [["Cu", "1a", 0, 0, 0], ["Cu", "2i", 0.1431, 0.665, 0.2223], ["Cu", "2i", 0.2581, 0.1236, 0.5551], ["As", "2i", 0.4074, 0.6631, 0.7718], ["O", "2i", 0.0184, 0.9435, 0.2861], ["O", "2i", 0.1934, 0.4347, 0.666], ["O", "2i", 0.2836, 0.3913, 0.1489], ["O", "2i", 0.2931, 0.8103, 0.9926], ["O", "2i", 0.4201, 0.8138, 0.5693]]}}, "notes_on_the_results": {"notes": ["Through its 6 O, Cu1 shares edges with 2 Cu, and corners with 6 Cu (Cu–O–Cu 125 to 129°) and 4 As. Through its 5 O, Cu2 shares edges with 3 Cu, and corners with 2 Cu (Cu–O–Cu 96 to 125°) and 4 As. Through its 5 O, Cu3 shares edges with 4 Cu, and corners with 3 Cu (Cu–O–Cu 96 to 129°) and 3 As. Through its 4 O, As shares corners with 9 Cu.", "The relaxed crystal is itself among the listed phases, one from the Materials Project, and the Materials Project or the COD lists a sample in its space group.", "Without a U, the gap in r²SCAN of a compound with moments on an open d shell can be several times too narrow."]}, "run_times": {"relaxation_and_ground_state": ["The learned potential PET-MAD, first guess at the structure, which DFT may not use (17 atoms): 9 s on 4 vCPUs (AMD EPYC).", "r²SCAN single point, 48 runs: from 9 s (17 atoms, 48 k-points, spin-polarised) to 47 s (17 atoms, 240 k-points, spin-polarised) on 16 vCPUs (AMD EPYC), summing to 13 min.", "r²SCAN relaxation, 4 runs (spin-polarised): from 31 s (17 atoms, 112 k-points, 7 steps) to 38 s (17 atoms, 112 k-points, 6 steps) on 16 vCPUs (AMD EPYC), summing to 2.3 min.", "r²SCAN single point with band energies, 2 runs (34 atoms, 120 k-points, spin-polarised): 45 s (bands at 36 k-points) and 1.9 min (bands at 195 k-points) on 16 vCPUs (AMD EPYC).", "Together these used 4.9 vCPU-hours."]}}